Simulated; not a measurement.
{"material": "amorphous SiO₂/largely crystalline HfO₂ with an oxide layer of 75% Y and 25% Ge", "family": "dipole layers between amorphous silica and largely crystalline hafnia", "design": {"dopant": "Y", "codopant": "Ge", "share": 25}, "added_cations_1e14_per_cm2": {"Ge": 1.81, "Y": 5.44}, "method": "Learned potentials made this structure. NEP89 quenched the two films, and PET-MAD relaxed them, and then, with every mass set to 25 u, melted the middle of the stack at 5000 K, held it at 3200 K for 4.5 ps, cooled it to 1400 K in 9 ps and then to 100 K, and relaxed it. r²SCAN at 500 eV (PAW, Γ point, dipole correction) then relaxed it for up to 12 steps, towards 0.12 eV/Å. Atoms tagged 0 stayed where the potentials put them, and those tagged 2 moved as one body. The undoped stacks' and crystalline oxides' values were calculated beforehand in the DFT code, with the same PAW files. A threshold shift is the vacuum step of a blank, which is the same stack with a layer of HfO₂, less this stack's.", "check_against_measurements": "This method missed its check: for six elements, differences between mean shifts were 0.32 V off, where 0.25 was allowed and predicting no change gives 0.44. That supports a large change's direction, and not its size. The other quantities are unchecked. No measured shift was compared for Ge. Measured with Y alone, in other stacks: −0.14 V for 0.1 nm of its oxide, and −0.22 V for 0.7 nm (Zheng et al., IEEE Transactions on Electron Devices, 2022).", "limits": "There is no silicon channel, gate metal or fixed charge, and the layer was put at the interface by hand. The potentials have no explicit long-range electrostatics. PET-MAD's energies favour large dipoles more than r²SCAN's do, so it probably exaggerates differences between layers. The slab's free faces can set its gap. The melt's height is fixed by an assumed volume for each oxide, which the added thickness mostly repeats.", "note": "This is one small glass. Its step scatters from glass to glass by 0.6 to 1.2 V, depending on the layer, so only the mean of many is a prediction. A state's shares are as the DFT code divides it among the atoms, and another division would give other shares.", "zero_of_the_shifts": "The blank only adds HfO₂ to HfO₂, which should shift nothing, yet its vacuum step lies 0.26 ± 0.05 V from that of the stack with no layer, for an unknown cause. So the zero of these shifts is unsure by about that much, and those from the blank were mostly more negative than the measured ones.", "threshold_shift_of_all_cells_V": {"mean": -0.322, "standard_error": 0.075, "cells": 128, "mean_from_the_stack_with_no_layer": -0.057}, "r2SCAN": {"vacuum_step_hafnia_less_silica_eV": -1.096, "slab_gap_eV": 3.973, "highest_filled_state_shares": {"O": 0.96, "Si": 0.0, "Hf": 0.04, "Y": 0.0, "Ge": 0.0}, "lowest_empty_state_shares": {"O": 0.46, "Si": 0.0, "Hf": 0.43, "Y": 0.06, "Ge": 0.04}, "threshold_shift_V": -0.564, "largest_force_left_eV_per_angstrom": 0.1, "dopants": {"Ge": {"effective_coordination_number": 3.85, "oxygen_bond_angstrom": 1.747, "share_of_its_oxygens_on_Si": 0.0, "share_of_its_oxygens_on_Hf": 0.88}, "Y": {"effective_coordination_number": 5.14, "oxygen_bond_angstrom": 2.268, "share_of_its_oxygens_on_Si": 0.38, "share_of_its_oxygens_on_Hf": 0.69}}, "Si_O_Si_bridges": 41, "oxygens_on_one_Si": 14, "O_O_bonds": 0}, "structure_from_the_learned_potentials": {"cell_angstrom": [10.5, 10.5, 29.0], "elements": "O O O O O O Si O O O O Si O Si O O O O O O Si Si O O O Si O O Si Si O O Si O O O Si Si O O O Si O Si O Si O O O O O Si Si Si O O Si Si O Si O Si O Si O O O Si O O O Si O Hf Hf O O Hf O Hf Hf O O Hf O O Hf O O O O O Hf Hf Hf O O O O O O Hf O Hf O O O Hf O Hf O Hf Hf Hf O O Hf O O O O O O Hf O O O O O O O O Hf O O O Hf Hf O O Hf Hf O O O Y Ge Y O Ge O O O O Y O O O Y Y O Y O O O", "tags": "011100101001001010101011100101000010110010110100011001110010010011011101122211221122222221111111222122221222111221111121211112221121122121222111111111111111111111111", "positions_angstrom": [[5.513, 0.102, 5.495], [9.86, 0.699, 9.886], [9.712, 7.661, 16.396], [0.411, 4.378, 18.083], [1.048, 9.253, 6.258], [4.401, 6.578, 8.383], [4.301, 3.6, 9.625], [0.268, 1.223, 5.453], [6.399, 0.329, 9.986], [9.171, 1.807, 7.44], [7.974, 6.078, 5.325], [4.354, 1.967, 12.164], [6.774, 4.021, 6.304], [9.333, 6.546, 8.067], [9.29, 8.983, 11.291], [2.059, 8.61, 8.572], [2.089, 10.065, 10.67], [5.366, 3.629, 8.385], [9.586, 6.517, 9.73], [2.837, 3.448, 8.945], [5.204, 7.619, 9.371], [8.251, 4.642, 6.104], [4.174, 4.789, 10.76], [10.201, 6.038, 12.318], [5.058, 5.971, 12.942], [6.03, 10.327, 8.509], [4.247, 4.987, 6.341], [6.414, 7.078, 10.252], [10.263, 1.562, 8.592], [2.406, 8.566, 10.125], [8.074, 7.434, 7.512], [4.642, 2.486, 6.086], [9.298, 1.867, 5.82], [9.106, 3.44, 5.382], [0.345, 0.52, 12.347], [2.879, 0.58, 5.994], [6.716, 0.247, 11.566], [0.348, 6.266, 10.828], [4.71, 0.629, 7.968], [7.489, 8.835, 5.398], [5.648, 1.059, 12.54], [4.408, 0.924, 6.378], [1.43, 7.482, 10.835], [1.778, 0.847, 11.57], [7.22, 0.104, 7.455], [3.705, 0.575, 16.11], [5.75, 8.758, 8.272], [9.016, 5.047, 7.493], [2.831, 7.26, 6.438], [1.638, 2.319, 10.937], [3.068, 1.023, 12.552], [1.318, 0.357, 6.374], [1.547, 7.996, 7.164], [1.464, 3.484, 9.812], [1.052, 9.626, 15.487], [1.176, 4.942, 10.406], [7.268, 7.373, 6.079], [4.265, 6.544, 6.761], [8.194, 0.816, 11.861], [5.257, 3.793, 6.773], [1.049, 0.831, 7.911], [3.968, 4.953, 12.381], [5.643, 7.14, 6.119], [7.098, 10.354, 5.843], [4.546, 2.302, 10.597], [3.994, 8.261, 10.338], [0.276, 7.023, 7.447], [9.529, 0.044, 11.341], [2.521, 5.297, 13.018], [0.17, 3.074, 8.982], [8.124, 0.929, 5.181], [0.052, 8.407, 15.168], [2.136, 4.265, 20.023], [0.499, 1.962, 23.388], [0.5, 7.216, 23.386], [5.752, 3.115, 23.81], [5.808, 4.244, 20.229], [5.452, 3.42, 17.187], [9.254, 8.366, 23.811], [9.251, 9.801, 22.282], [10.165, 0.377, 18.475], [9.606, 4.852, 15.331], [2.245, 8.364, 23.812], [7.499, 7.218, 23.391], [7.499, 0.712, 21.802], [3.999, 0.712, 21.799], [2.25, 4.55, 22.289], [5.75, 8.366, 23.819], [9.25, 5.924, 23.76], [7.285, 4.691, 13.896], [5.068, 1.5, 16.237], [2.225, 9.393, 20.207], [7.866, 8.341, 15.757], [0.702, 8.064, 19.588], [7.561, 3.032, 19.832], [1.978, 6.94, 18.377], [7.503, 3.438, 21.995], [4.0, 5.963, 21.804], [0.503, 5.955, 21.807], [7.23, 6.533, 16.405], [0.501, 3.429, 21.997], [3.999, 7.214, 23.391], [5.747, 0.674, 23.756], [2.249, 9.799, 22.281], [1.169, 1.557, 18.913], [0.5, 8.679, 21.988], [2.253, 5.922, 23.761], [5.751, 4.555, 22.285], [6.749, 10.031, 15.324], [2.982, 3.502, 15.25], [6.515, 9.235, 12.044], [5.749, 9.803, 22.287], [9.254, 4.553, 22.288], [7.607, 8.708, 19.572], [4.557, 7.433, 15.32], [9.286, 8.972, 14.351], [0.4, 3.215, 19.725], [6.437, 1.922, 18.415], [2.248, 3.111, 23.817], [9.054, 2.25, 14.175], [4.0, 3.437, 22.0], [3.73, 9.944, 14.965], [2.116, 5.148, 15.965], [2.411, 4.975, 18.122], [3.532, 10.145, 17.447], [9.249, 0.672, 23.755], [4.001, 8.686, 22.002], [0.499, 0.705, 21.803], [9.142, 4.283, 20.179], [9.114, 1.914, 19.365], [7.499, 5.964, 21.807], [9.378, 9.701, 20.085], [7.284, 0.91, 16.695], [9.25, 3.114, 23.814], [5.748, 5.924, 23.759], [2.464, 1.548, 15.664], [7.5, 1.968, 23.384], [5.939, 5.958, 14.798], [7.499, 8.686, 22.0], [2.248, 0.669, 23.753], [3.999, 1.964, 23.385], [0.762, 5.32, 14.073], [9.293, 7.266, 19.179], [3.406, 3.268, 17.323], [7.211, 4.526, 18.255], [3.91, 0.003, 19.576], [5.97, 5.585, 19.11], [0.302, 1.206, 14.766], [9.344, 0.898, 16.667], [8.338, 3.667, 14.788], [4.152, 3.351, 13.022], [1.1, 7.253, 14.695], [6.356, 7.188, 19.365], [7.684, 9.536, 17.722], [7.859, 7.467, 11.804], [0.66, 9.228, 18.075], [1.215, 3.31, 14.256], [4.621, 5.292, 18.052], [2.754, 8.216, 16.278], [9.142, 5.748, 17.541], [5.888, 9.755, 20.105], [5.302, 9.043, 13.878], [4.92, 4.298, 15.452], [7.318, 2.937, 16.123], [7.017, 7.583, 14.016]]}, "structure_after_r2SCAN": {"cell_angstrom": [10.5, 10.5, 29.0], "elements": "O O O O O O Si O O O O Si O Si O O O O O O Si Si O O O Si O O Si Si O O Si O O O Si Si O O O Si O Si O Si O O O O O Si Si Si O O Si Si O Si O Si O Si O O O Si O O O Si O Hf Hf O O Hf O Hf Hf O O Hf O O Hf O O O O O Hf Hf Hf O O O O O O Hf O Hf O O O Hf O Hf O Hf Hf Hf O O Hf O O O O O O Hf O O O O O O O O Hf O O O Hf Hf O O Hf Hf O O O Y Ge Y O Ge O O O O Y O O O Y Y O Y O O O", "tags": "011100101001001010101011100101000010110010110100011001110010010011011101122211221122222221111111222122221222111221111121211112221121122121222111111111111111111111111", "positions_angstrom": [[5.513, 0.102, 5.495], [9.857, 0.695, 9.865], [9.848, 7.746, 16.172], [0.61, 4.5, 17.834], [1.048, 9.253, 6.258], [4.401, 6.578, 8.383], [4.305, 3.584, 9.601], [0.268, 1.223, 5.453], [6.447, 0.411, 9.936], [9.171, 1.807, 7.44], [7.974, 6.078, 5.325], [4.392, 1.963, 12.114], [6.774, 4.021, 6.304], [9.333, 6.546, 8.067], [9.34, 8.945, 11.184], [2.059, 8.61, 8.572], [2.185, 10.09, 10.627], [5.366, 3.629, 8.385], [9.598, 6.525, 9.717], [2.837, 3.448, 8.945], [5.226, 7.603, 9.359], [8.251, 4.642, 6.104], [4.256, 4.8, 10.689], [10.245, 6.062, 12.265], [5.131, 6.035, 12.838], [6.03, 10.327, 8.509], [4.247, 4.987, 6.341], [6.446, 7.012, 10.184], [10.263, 1.562, 8.592], [2.447, 8.575, 10.11], [8.074, 7.434, 7.512], [4.642, 2.486, 6.086], [9.298, 1.867, 5.82], [9.106, 3.44, 5.382], [0.392, 0.485, 12.271], [2.879, 0.58, 5.994], [6.761, 0.243, 11.504], [0.385, 6.297, 10.786], [4.71, 0.629, 7.968], [7.489, 8.835, 5.398], [5.675, 1.035, 12.48], [4.408, 0.924, 6.378], [1.462, 7.511, 10.83], [1.815, 0.865, 11.511], [7.22, 0.104, 7.455], [3.817, 0.646, 15.885], [5.75, 8.758, 8.272], [9.016, 5.047, 7.493], [2.831, 7.26, 6.438], [1.62, 2.346, 10.921], [3.075, 1.081, 12.522], [1.318, 0.357, 6.374], [1.547, 7.996, 7.164], [1.456, 3.5, 9.787], [1.133, 9.744, 15.245], [1.204, 4.979, 10.335], [7.268, 7.373, 6.079], [4.265, 6.544, 6.761], [8.238, 0.761, 11.863], [5.257, 3.793, 6.773], [1.049, 0.831, 7.911], [4.064, 4.992, 12.293], [5.643, 7.14, 6.119], [7.098, 10.354, 5.843], [4.538, 2.278, 10.548], [4.026, 8.246, 10.336], [0.276, 7.023, 7.447], [9.563, 0.002, 11.307], [2.612, 5.317, 12.896], [0.163, 3.08, 8.965], [8.124, 0.929, 5.181], [0.165, 8.502, 14.928], [2.331, 4.363, 19.756], [0.701, 2.157, 23.072], [0.702, 7.412, 23.07], [5.954, 3.31, 23.493], [6.002, 4.39, 19.92], [5.585, 3.468, 16.98], [9.455, 8.561, 23.494], [9.452, 9.997, 21.966], [10.322, 0.495, 18.171], [9.709, 4.927, 15.204], [2.447, 8.559, 23.496], [7.701, 7.413, 23.075], [7.701, 0.908, 21.485], [4.201, 0.907, 21.483], [2.452, 4.746, 21.973], [5.952, 8.561, 23.502], [9.452, 6.119, 23.443], [7.426, 4.867, 13.706], [5.182, 1.556, 16.028], [2.43, 9.577, 19.907], [7.987, 8.43, 15.553], [0.896, 8.223, 19.358], [7.753, 3.143, 19.563], [2.163, 7.071, 18.165], [7.705, 3.634, 21.678], [4.202, 6.159, 21.488], [0.705, 6.15, 21.49], [7.347, 6.647, 16.248], [0.703, 3.624, 21.681], [4.201, 7.41, 23.074], [5.949, 0.87, 23.44], [2.451, 9.994, 21.965], [1.326, 1.68, 18.564], [0.702, 8.874, 21.672], [2.454, 6.117, 23.444], [5.953, 4.75, 21.969], [6.834, 10.088, 15.108], [3.11, 3.58, 15.065], [6.537, 9.21, 11.876], [5.951, 9.998, 21.97], [9.455, 4.748, 21.972], [7.802, 8.821, 19.331], [4.641, 7.502, 15.186], [9.376, 9.01, 14.112], [0.587, 3.314, 19.442], [6.583, 1.998, 18.185], [2.45, 3.306, 23.501], [9.211, 2.426, 13.869], [4.202, 3.632, 21.684], [3.8, 10.008, 14.756], [2.263, 5.256, 15.769], [2.596, 5.107, 17.882], [3.646, 10.231, 17.222], [9.451, 0.867, 23.438], [4.203, 8.881, 21.685], [0.701, 0.9, 21.486], [9.327, 4.424, 19.856], [9.301, 2.037, 19.092], [7.701, 6.16, 21.49], [9.564, 9.859, 19.803], [7.381, 0.978, 16.444], [9.452, 3.309, 23.498], [5.95, 6.119, 23.443], [2.594, 1.638, 15.472], [7.702, 2.164, 23.068], [6.038, 6.044, 14.689], [7.701, 8.881, 21.684], [2.45, 0.865, 23.437], [4.201, 2.16, 23.069], [0.86, 5.394, 13.977], [9.497, 7.41, 18.971], [3.551, 3.358, 17.133], [7.386, 4.594, 17.944], [4.128, 0.186, 19.284], [6.171, 5.707, 18.766], [0.402, 1.347, 14.584], [9.459, 1.024, 16.392], [8.445, 3.775, 14.562], [4.254, 3.38, 12.936], [1.24, 7.357, 14.497], [6.572, 7.302, 19.054], [7.87, 9.65, 17.478], [7.9, 7.422, 11.718], [0.831, 9.34, 17.812], [1.319, 3.397, 14.138], [4.794, 5.418, 17.756], [2.821, 8.328, 16.119], [9.319, 5.852, 17.368], [6.085, 9.895, 19.817], [5.339, 9.049, 13.705], [5.064, 4.345, 15.25], [7.416, 2.975, 15.839], [7.092, 7.647, 13.865]]}, "run_times": ["melt and quench of 2 cells with the learned potential PET-MAD, 64 runs (165 atoms): 2,286 to 6,324 s each on 4 vCPUs (AMD EPYC, Intel Xeon).", "r²SCAN relaxation, 128 runs (165 atoms): 93 to 1,275 s each on 16 vCPUs (AMD EPYC, Intel Xeon).", "HSE06 single point, 4 runs (165 atoms): 415 to 929 s each on 16 vCPUs (AMD EPYC, Intel Xeon)."]}